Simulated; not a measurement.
{"formula": "Sr4Ru3O10", "space_group": "Cmce", "property": "lattice thermal conductivity", "of": {"temperature_K": 600}, "method": {"name": "the phonons' Boltzmann equation by relaxation times, with three-phonon and isotope scattering but none by electrons or spins, and wave-like tunnelling between branches, on forces from r²SCAN", "program": "The DFT code and phono3py 4.13, with our own scripts for the force constants", "known_error": "In our tests near 300 K, some in PBEsol, crystals that were too anharmonic for this method or had imaginary modes came out at 0.3 to 4 times the measured value."}, "notes": ["An element's sites are numbered in the order in which the structure lists them.", "The supercells' electrons are smeared by 0.2 eV, which weakens any anomaly that comes from the Fermi surface.", "Wavevectors q are in the reciprocal axes of the conventional cell.", "The remaining notes are on the crystal's structure and ground state.", "Without a U, r²SCAN can turn an insulating oxide or halide with moments into a metal.", "r²SCAN can give a metal moments that are too large, or that the real one lacks, and can choose the wrong order."], "caution": "Some of these results are doubtful; see the notes after them.", "structure": {"cell": {"a": 28.709, "b": 5.509, "c": 5.509}, "sites": [["Sr", "8d", 0.2961, 0, 0], ["Sr", "8d", 0.4303, 0, 0], ["Ru", "4a", 0, 0, 0], ["Ru", "8d", 0.1401, 0, 0], ["O", "8d", 0.0686, 0, 0], ["O", "8d", 0.2103, 0, 0], ["O", "8f", 0, 0.2031, 0.2969], ["O", "16g", 0.1389, 0.2145, 0.7146]], "relaxed_in": "r²SCAN", "starting_structure": "a measured one from the Crystallography Open Database"}, "values": {"conductivity_W_per_m_K": null}, "ground_state": {"method": "r²SCAN", "program": "dft", "energy_above_hull_meV_per_atom": 0, "magnetic_order": "ferromagnetic", "kind_of_order_is_decided_in_this_method": false}, "notes_on_the_results": {"notes": ["The conductivity isn't settled, since the fitted force constants give imaginary phonons, among them one of 8i cm⁻¹ at the zone-boundary point q = (1, 0, 0) (in the Brillouin zone of Cmce), with 47% of its kinetic energy on O (19% on O1 and 14% on O4) and 43% on Sr (36% on Sr1), which may be the fit's error or a real instability.", "With the imaginary modes simply left out, phono3py gives 1.3 W/(m K) at 600 K, as a mean over directions, with principal values from 1.0 to 1.5. That is by relaxation times and tunnelling, and without four-phonon scattering. It may be far off, and counts as no value. In our test in DFT, five real crystals with modes of up to 110i cm⁻¹ came out at 0.3 to 1.9 times their measured conductivities.", "The forces are those of the ferromagnetic state that was calculated, at 0 K. Heat that the spins carry is left out, and so is their scattering of phonons. That scattering would lower the lattice's part, above all where the spins are disordered. In r²SCAN the crystal has no gap, or one of under 0.1 eV. Heat that electrons carry, which is most of a good metal's, is left out, and so is their scattering of phonons. In our test, InAs, InSb and black phosphorus, whose calculated gaps are under 0.1 eV, came within 13% of their measured conductivities. Cu, TiC and θ-TaN came within 15% of the lattice's part in published calculations that have that scattering, but W was 4 times as high. Al was about 2 to 3.5 times as high as published even without it. TiN, HfN, TaC and NbC, which were checked for their high values, were 4 to 9 times as high as published lattice parts.", "In its harmonic spectrum, by frozen waves, a mode at Γ or on the zone's boundary is too soft, beside the calculation's noise, to be sure of its frequency or that it's real.", "The remaining notes are on the crystal's structure and ground state.", "The magnetic order is undecided, since the lowest states are too close to rank with confidence.", "The ground state leaves out spin–orbit coupling, which is strong on Ru, and can change or remove the moments, and with them the order and any gap."]}, "run_times": {"this_property": ["Drawing of randomly displaced supercells: 2 s on 4 vCPUs (AMD EPYC).", "r²SCAN single point, 44 runs (spin-polarised): from 1.7 min (102 atoms, 20 k-points) to 11 min (136 atoms, 20 k-points) on 16 vCPUs (AMD EPYC), summing to 3.2 h.", "r²SCAN single point, 4 runs (170 atoms, spin-polarised): from 4.9 min (20 k-points) to 6.9 min (3×3×3 k-mesh) on 32 vCPUs (AMD EPYC), summing to 25 min.", "phono3py, harmonic phonons, after a fit of force constants to given forces (34 atoms, 150 q-points): 2.5 min on 16 vCPUs (AMD EPYC).", "phono3py, phonon Boltzmann transport by relaxation times with three-phonon scattering, after a fit of force constants to given forces (34 atoms, 150 q-points): 5.5 min on 16 vCPUs (AMD EPYC).", "Together these used 66 vCPU-hours."]}}